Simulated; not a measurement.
{"formula": "ScHfFeNi", "space_group": "P4mm", "property": "electric field gradients and quadrupole couplings", "method": {"name": "r²SCAN", "program": "our DFT code", "known_error": "In our tests on 74 crystals, none a known magnet or with a U, 83 quadrupole couplings lay typically 10% from the measured ones, but small ones can be far off, and in four salts with nearly degenerate d orbitals Fe's Mössbauer splittings were mostly 1.6 to 3 times too large."}, "notes": ["The gradients are for atoms at rest. Vzz is the tensor's principal value of largest size. A coupling is the size of eQVzz/h, for the isotope's tabulated quadrupole moment Q (Stone, IAEA, INDC(NDS)-0833, 2021).", "Spin–orbit coupling is left out, which can move the gradients at and beside Hf. In our tests it moved some heavy elements' by next to nothing, and Bi's in Bi₂Se₃ by over half.", "The gradient at Ni is less sure than the known error says. In our repeats of gradients over 0.3 × 10²¹ V/m² that passed our other checks, our DFT code's and VASP's sizes differed by over a quarter at 17 of 48 sites of Ni and 12 of 44 of Ir, against 4% of all others.", "The remaining notes are on the crystal's structure and ground state.", "r²SCAN puts the magnetic metals Cr, Fe and Co too low in energy beside many of their compounds, so one that has been made can seem unstable, most of all where that element is among its competing phases.", "A non-collinear magnetic order, of which none was calculated, may be lower.", "r²SCAN can give a metal moments that are too large, or that the real one lacks, and can choose the wrong order."], "caution": "Some of these results are doubtful; see the notes after them.", "structure": {"cell": {"a": 3.154, "c": 6.284}, "sites": [["Sc", "1a", 0, 0, 0], ["Hf", "1a", 0, 0, 0.4903], ["Fe", "1b", 0.5, 0.5, 0.2584], ["Ni", "1b", 0.5, 0.5, 0.7383]], "relaxed_in": "r²SCAN", "starting_structure": "a calculated one from the Alexandria database"}, "values": {"sites": {"Sc": {"Vzz_1e21_V_per_m2": -0.49, "asymmetry": 0.83, "isotope": "45Sc", "quadrupole_coupling_size_MHz": 2.6, "highest_NQR_line_MHz": 0.515}, "Hf": {"Vzz_1e21_V_per_m2": 7.09, "asymmetry": 0.37, "isotope": "177Hf", "quadrupole_coupling_size_MHz": 578, "highest_NQR_line_MHz": 122}, "Fe": {"Vzz_1e21_V_per_m2": 1.22, "asymmetry": 0.86}, "Ni": {"Vzz_1e21_V_per_m2": -0.48, "asymmetry": 0.72, "isotope": "61Ni", "quadrupole_coupling_size_MHz": 1.88, "highest_NQR_line_MHz": 1.02}}}, "ground_state": {"method": "r²SCAN", "program": "our DFT code", "energy_above_hull_meV_per_atom": 96, "magnetic_order": "antiferromagnetic"}, "notes_on_the_results": {"notes": ["At Sc, a coarser mesh of k-points changes the gradient by 7%.", "At Hf, Fe and Ni, a coarser mesh of k-points may change the gradient by up to a quarter, or by 0.04 × 10²¹ V/m² where it is small.", "The gradients are those of the magnetic state, whose order, uneven filling of the orbitals or slight distortion can give a site a gradient or an asymmetry that the structure's symmetry forbids. Where it makes a site's atoms differ, the largest is given. Vzz runs from −0.49 to +0.45 at Sc and from +6.54 to +7.09 at Hf. An NQR line leaves out the hyperfine field of that order, which would split it.", "Where the asymmetry is near 1, Vzz's sign and axis say little.", "The remaining notes are on the crystal's structure and ground state.", "In its magnetic order, a distortion strains the crystal by up to 0.6%, which is averaged out in the structure that is given."]}, "run_times": {"this_property": ["Our DFT code, r²SCAN single point with electric field gradients, 2 runs (16 atoms, spin-polarised): 99 s (360 k-points) and 2.9 min (784 k-points) on 16 vCPUs (AMD EPYC)."]}}